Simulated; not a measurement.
{"material": "amorphous SiO₂/largely crystalline HfO₂ with an oxide layer of 75% Sc and 25% Ti", "family": "dipole layers between amorphous silica and largely crystalline hafnia", "design": {"dopant": "Ti", "codopant": "Sc", "share": 75}, "added_cations_1e14_per_cm2": {"Sc": 5.44, "Ti": 1.81}, "method": "Learned potentials made this structure. NEP89 quenched the two films, and PET-MAD relaxed them, and then, with every mass set to 25 u, melted the middle of the stack at 5000 K, held it at 3200 K for 4.5 ps, cooled it to 1400 K in 9 ps and then to 100 K, and relaxed it. r²SCAN at 500 eV (PAW, Γ point, dipole correction) then relaxed it for up to 12 steps, towards 0.12 eV/Å. Atoms tagged 0 stayed where the potentials put them, and those tagged 2 moved as one body. The undoped stacks' and crystalline oxides' values were calculated beforehand in the DFT code, with the same PAW files. A threshold shift is the vacuum step of a blank, which is the same stack with a layer of HfO₂, less this stack's.", "check_against_measurements": "This method missed its check: for six elements, differences between mean shifts were 0.32 V off, where 0.25 was allowed and predicting no change gives 0.44. That supports a large change's direction, and not its size. The other quantities are unchecked. Measured with Sc alone, in other stacks: −0.05 V for a whole film of its oxide, with fixed charge taken out (Adachi et al., ECS Transactions 11(4), 157, 2007). Measured with Ti alone, in other stacks: about +0.25 V for 1 nm of its oxide (Maeng et al., Applied Physics Letters 96, 082905, 2010).", "limits": "There is no silicon channel, gate metal or fixed charge, and the layer was put at the interface by hand. The potentials have no explicit long-range electrostatics. PET-MAD's energies favour large dipoles more than r²SCAN's do, so it probably exaggerates differences between layers. The slab's free faces can set its gap. The melt's height is fixed by an assumed volume for each oxide, which the added thickness mostly repeats.", "note": "This is one small glass. Its step scatters from glass to glass by 0.6 to 1.2 V, depending on the layer, so only the mean of many is a prediction. A state's shares are as the DFT code divides it among the atoms, and another division would give other shares.", "zero_of_the_shifts": "The blank only adds HfO₂ to HfO₂, which should shift nothing, yet its vacuum step lies 0.26 ± 0.05 V from that of the stack with no layer, for an unknown cause. So the zero of these shifts is unsure by about that much, and those from the blank were mostly more negative than the measured ones. This layer's mean shift is negative from the blank and positive from the stack with no layer, so the calculation doesn't show which way it moves a threshold.", "threshold_shift_of_all_cells_V": {"mean": -0.134, "standard_error": 0.06, "cells": 128, "mean_from_the_stack_with_no_layer": 0.131}, "r2SCAN": {"vacuum_step_hafnia_less_silica_eV": -1.027, "slab_gap_eV": 2.9, "highest_filled_state_shares": {"O": 0.96, "Si": 0.0, "Hf": 0.04, "Ti": 0.0, "Sc": 0.0}, "lowest_empty_state_shares": {"O": 0.21, "Si": 0.0, "Hf": 0.05, "Ti": 0.73, "Sc": 0.01}, "threshold_shift_V": -0.596, "largest_force_left_eV_per_angstrom": 0.204, "dopants": {"Sc": {"effective_coordination_number": 4.71, "oxygen_bond_angstrom": 2.063, "share_of_its_oxygens_on_Si": 0.38, "share_of_its_oxygens_on_Hf": 0.66}, "Ti": {"effective_coordination_number": 4.24, "oxygen_bond_angstrom": 1.883, "share_of_its_oxygens_on_Si": 0.0, "share_of_its_oxygens_on_Hf": 0.67}}, "Si_O_Si_bridges": 42, "oxygens_on_one_Si": 12, "O_O_bonds": 0}, "structure_from_the_learned_potentials": {"cell_angstrom": [10.5, 10.5, 29.0], "elements": "O Si O Si O O O Si Si Si Si O O O O O O O Si O O O O O O O O Si Si O O O Si Si Si Si O O O O O Si O Si Si O O Si O O O Si Si Si O O Si O O O O O O O O O O Si Si O O Si O O O O Hf O Hf O Hf O O O O O O O Hf O O O O Hf O Hf Hf Hf Hf Hf O O O O O O O O Hf Hf O O O O O O O O Hf Hf O O Hf O Hf O O Hf O Hf O Hf O O Hf O Hf O Hf Hf O Hf O O O Ti O O O O Sc O Sc Sc O Ti O Sc O Sc Sc O O O O", "tags": "111000110111011110001100110111010010110011110001111000000001000001000001122112111111121221121221221122221211112111222112122222222112112122121122111111111111111111111", "positions_angstrom": [[5.032, 4.495, 14.391], [2.767, 2.279, 12.386], [6.981, 2.504, 10.245], [8.991, 2.382, 6.544], [5.299, 9.043, 7.443], [9.316, 6.219, 5.458], [4.447, 8.687, 13.637], [9.666, 1.481, 11.19], [4.609, 7.704, 8.026], [4.368, 4.899, 12.795], [6.985, 2.039, 11.808], [2.672, 1.864, 10.801], [9.418, 9.768, 7.805], [0.035, 0.226, 11.824], [6.962, 5.644, 9.907], [3.046, 5.798, 13.043], [4.309, 5.084, 9.771], [3.86, 3.095, 8.331], [1.38, 1.75, 6.903], [6.755, 5.609, 5.45], [3.952, 3.441, 12.269], [4.928, 7.519, 9.648], [10.026, 8.776, 5.457], [5.055, 3.831, 6.192], [6.53, 3.229, 12.826], [10.283, 8.607, 10.118], [8.08, 2.36, 7.898], [5.455, 6.079, 10.291], [0.328, 4.441, 10.554], [9.945, 5.967, 17.021], [10.437, 7.407, 7.656], [8.921, 0.832, 9.894], [5.292, 5.45, 6.124], [2.692, 6.386, 6.475], [2.59, 0.796, 9.606], [8.342, 5.941, 9.084], [5.37, 5.836, 11.922], [9.662, 5.288, 9.761], [0.071, 2.704, 6.816], [8.96, 0.892, 5.839], [1.787, 4.378, 9.804], [0.773, 9.392, 11.15], [10.378, 2.857, 10.738], [9.109, 6.37, 15.649], [9.948, 10.167, 6.307], [8.339, 5.241, 7.643], [8.464, 3.611, 5.625], [7.625, 1.474, 9.15], [8.528, 1.785, 12.299], [1.178, 8.554, 12.5], [6.069, 0.744, 11.905], [4.161, 2.634, 6.809], [5.199, 0.071, 7.958], [8.218, 5.172, 6.024], [0.951, 0.298, 6.305], [2.693, 2.35, 6.137], [10.4, 7.28, 6.025], [2.547, 5.174, 7.568], [3.906, 0.121, 8.936], [9.381, 4.941, 14.815], [8.208, 7.57, 8.924], [5.4, 6.366, 7.491], [3.919, 6.022, 5.441], [6.625, 0.3, 8.666], [1.715, 1.569, 8.466], [1.951, 9.932, 10.216], [4.995, 1.237, 6.832], [9.597, 8.398, 8.655], [3.162, 4.442, 8.896], [3.12, 7.67, 7.369], [1.366, 6.71, 5.623], [6.037, 3.114, 14.352], [9.578, 7.615, 14.752], [1.83, 9.835, 23.555], [1.831, 6.338, 23.559], [1.558, 3.002, 13.185], [3.957, 4.571, 19.454], [1.828, 2.835, 23.556], [2.139, 9.261, 17.114], [4.041, 9.8, 16.201], [6.883, 9.193, 18.631], [5.493, 6.248, 19.815], [2.869, 7.451, 17.562], [7.912, 7.472, 18.893], [7.362, 9.513, 16.743], [4.235, 4.588, 21.546], [4.316, 6.901, 15.365], [9.484, 4.593, 21.544], [2.981, 8.086, 23.131], [5.532, 3.226, 19.881], [5.696, 1.293, 17.592], [9.488, 8.085, 21.546], [2.868, 6.277, 19.756], [2.977, 1.086, 23.128], [6.756, 1.088, 21.742], [1.116, 6.412, 18.129], [0.395, 9.836, 22.026], [5.646, 6.337, 22.03], [4.075, 7.851, 19.38], [6.716, 6.13, 17.964], [9.481, 1.092, 21.543], [1.51, 4.588, 21.741], [9.521, 9.84, 23.494], [9.519, 2.84, 23.495], [8.153, 2.467, 19.892], [9.523, 6.337, 23.501], [3.152, 3.051, 16.229], [1.659, 8.854, 15.163], [2.893, 7.577, 14.036], [6.835, 2.706, 18.522], [6.76, 4.589, 21.74], [3.147, 2.656, 19.177], [2.967, 9.578, 19.095], [3.131, 0.903, 13.131], [4.231, 1.087, 21.545], [7.082, 6.337, 23.558], [4.272, 9.838, 23.503], [7.512, 6.552, 16.098], [4.18, 1.278, 16.406], [8.226, 1.088, 23.127], [0.729, 2.225, 19.349], [4.272, 6.335, 23.499], [8.231, 8.086, 23.13], [1.515, 8.087, 21.74], [2.977, 4.585, 23.13], [7.079, 2.839, 23.557], [6.762, 8.086, 21.741], [5.642, 2.838, 22.029], [7.081, 9.836, 23.556], [9.468, 1.182, 19.328], [5.452, 9.54, 19.904], [5.643, 9.836, 22.03], [6.466, 10.26, 14.652], [0.5, 10.158, 19.928], [0.392, 2.838, 22.026], [7.681, 4.348, 17.773], [8.229, 4.588, 23.129], [1.506, 1.087, 21.739], [2.36, 0.88, 19.743], [0.394, 6.338, 22.03], [8.475, 9.961, 19.465], [3.564, 5.154, 16.075], [4.237, 8.093, 21.548], [4.269, 2.837, 23.498], [0.307, 3.039, 16.65], [1.761, 2.876, 17.584], [0.395, 5.199, 11.968], [0.46, 8.393, 17.824], [0.188, 6.531, 19.83], [4.957, 4.933, 17.623], [8.947, 3.614, 16.325], [7.292, 2.781, 15.346], [9.736, 8.303, 19.498], [10.462, 9.206, 14.129], [5.505, 7.854, 17.723], [7.794, 0.499, 15.746], [1.878, 5.847, 15.268], [0.836, 4.717, 13.743], [9.319, 0.14, 14.984], [5.617, 8.563, 15.587], [4.914, 0.114, 13.296], [8.488, 1.594, 17.433], [5.019, 1.889, 14.676], [2.251, 0.901, 17.466], [2.287, 4.711, 17.838]]}, "structure_after_r2SCAN": {"cell_angstrom": [10.5, 10.5, 29.0], "elements": "O Si O Si O O O Si Si Si Si O O O O O O O Si O O O O O O O O Si Si O O O Si Si Si Si O O O O O Si O Si Si O O Si O O O Si Si Si O O Si O O O O O O O O O O Si Si O O Si O O O O Hf O Hf O Hf O O O O O O O Hf O O O O Hf O Hf Hf Hf Hf Hf O O O O O O O O Hf Hf O O O O O O O O Hf Hf O O Hf O Hf O O Hf O Hf O Hf O O Hf O Hf O Hf Hf O Hf O O O Ti O O O O Sc O Sc Sc O Ti O Sc O Sc Sc O O O O", "tags": "111000110111011110001100110111010010110011110001111000000001000001000001122112111111121221121221221122221211112111222112122222222112112122121122111111111111111111111", "positions_angstrom": [[5.244, 4.753, 14.27], [2.748, 2.432, 12.458], [7.039, 2.629, 10.093], [8.991, 2.382, 6.544], [5.299, 9.043, 7.443], [9.316, 6.219, 5.458], [4.266, 8.928, 13.098], [9.61, 1.528, 11.198], [4.609, 7.704, 8.026], [4.361, 5.03, 12.822], [6.92, 2.238, 11.648], [2.73, 1.79, 10.919], [9.418, 9.768, 7.805], [-0.014, 0.244, 11.829], [6.95, 5.682, 9.929], [3.042, 5.789, 13.391], [4.324, 5.107, 9.727], [3.86, 3.095, 8.331], [1.38, 1.75, 6.903], [6.755, 5.609, 5.45], [3.907, 3.606, 12.256], [4.909, 7.566, 9.634], [10.026, 8.776, 5.457], [5.055, 3.831, 6.192], [6.602, 3.56, 12.532], [10.246, 8.605, 10.121], [8.08, 2.36, 7.898], [5.435, 6.133, 10.264], [0.342, 4.48, 10.588], [9.754, 6.394, 16.74], [10.437, 7.407, 7.656], [8.925, 0.846, 9.888], [5.292, 5.45, 6.124], [2.692, 6.386, 6.475], [2.609, 0.834, 9.617], [8.342, 5.941, 9.084], [5.194, 6.037, 11.878], [9.655, 5.287, 9.774], [0.071, 2.704, 6.816], [8.96, 0.892, 5.839], [1.796, 4.35, 9.815], [0.742, 9.428, 11.084], [10.359, 2.9, 10.805], [8.983, 6.79, 15.328], [9.948, 10.167, 6.307], [8.339, 5.241, 7.643], [8.464, 3.611, 5.625], [7.631, 1.471, 9.122], [8.4, 1.801, 12.238], [1.215, 8.61, 12.398], [5.858, 1.066, 11.694], [4.161, 2.634, 6.809], [5.199, 0.071, 7.958], [8.218, 5.172, 6.024], [0.951, 0.298, 6.305], [2.693, 2.35, 6.137], [10.4, 7.28, 6.025], [2.547, 5.174, 7.568], [3.906, 0.121, 8.936], [9.275, 5.357, 14.537], [8.208, 7.57, 8.924], [5.4, 6.366, 7.491], [3.919, 6.022, 5.441], [6.625, 0.3, 8.666], [1.715, 1.569, 8.466], [1.883, 9.982, 10.138], [4.995, 1.237, 6.832], [9.597, 8.398, 8.655], [3.162, 4.442, 8.896], [3.12, 7.67, 7.369], [1.366, 6.71, 5.623], [6.258, 3.43, 14.099], [9.533, 8.032, 14.48], [1.962, 10.308, 23.227], [1.963, 6.811, 23.232], [1.468, 3.147, 13.122], [4.016, 5.011, 19.155], [1.96, 3.308, 23.228], [2.277, 9.687, 16.817], [4.166, 10.172, 15.822], [6.996, 9.601, 18.38], [5.654, 6.709, 19.517], [2.934, 7.873, 17.3], [8.046, 7.888, 18.576], [7.29, 10.102, 16.511], [4.367, 5.061, 21.218], [4.364, 7.332, 15.087], [9.616, 5.066, 21.217], [3.113, 8.559, 22.803], [5.614, 3.689, 19.563], [5.623, 1.859, 17.19], [9.62, 8.558, 21.218], [3.06, 6.724, 19.558], [3.109, 1.559, 22.8], [6.888, 1.561, 21.414], [1.077, 6.843, 17.572], [0.527, 10.309, 21.698], [5.778, 6.81, 21.702], [4.153, 8.284, 19.093], [6.784, 6.549, 17.741], [9.613, 1.565, 21.215], [1.642, 5.061, 21.413], [9.653, 10.313, 23.166], [9.651, 3.313, 23.168], [8.21, 2.907, 19.588], [9.655, 6.81, 23.174], [3.22, 3.519, 15.882], [1.73, 9.269, 14.895], [2.817, 7.914, 13.797], [6.875, 3.09, 18.207], [6.892, 5.062, 21.412], [3.197, 3.107, 18.873], [3.097, 10.039, 18.772], [3.181, 1.253, 13.473], [4.363, 1.56, 21.218], [7.214, 6.81, 23.231], [4.404, 10.311, 23.176], [7.392, 7.102, 15.758], [4.157, 1.682, 15.964], [8.359, 1.561, 22.8], [0.777, 2.683, 18.895], [4.404, 6.808, 23.171], [8.363, 8.56, 22.802], [1.647, 8.56, 21.412], [3.109, 5.058, 22.802], [7.211, 3.312, 23.229], [6.894, 8.559, 21.414], [5.774, 3.312, 21.702], [7.213, 10.309, 23.228], [9.529, 1.634, 19.013], [5.574, 10.037, 19.6], [5.775, 10.309, 21.703], [6.642, 10.314, 14.218], [0.624, 10.621, 19.589], [0.524, 3.311, 21.699], [7.63, 4.736, 17.388], [8.361, 5.061, 22.801], [1.638, 1.56, 21.411], [2.449, 1.326, 19.39], [0.526, 6.811, 21.702], [8.596, 10.391, 19.152], [3.588, 5.619, 15.816], [4.369, 8.566, 21.221], [4.401, 3.31, 23.17], [0.488, 3.653, 16.126], [1.824, 3.334, 17.254], [0.485, 5.332, 11.946], [0.518, 8.848, 17.403], [0.348, 6.985, 19.405], [4.967, 5.45, 17.335], [9.041, 3.998, 16.099], [7.566, 3.065, 14.979], [9.884, 8.738, 19.158], [10.483, 9.598, 13.953], [5.6, 8.277, 17.461], [7.765, 0.896, 15.308], [1.745, 6.369, 15.348], [0.848, 4.896, 13.776], [9.378, 0.532, 14.79], [5.802, 8.801, 15.403], [4.925, 0.276, 13.158], [8.594, 2.077, 17.155], [5.363, 2.122, 14.406], [2.308, 1.335, 17.122], [2.33, 5.143, 17.615]]}, "run_times": ["melt and quench of 2 cells with the learned potential PET-MAD, 64 runs (165 atoms): 2,443 to 5,454 s each on 4 vCPUs (AMD EPYC, Intel Xeon).", "r²SCAN relaxation, 128 runs (165 atoms): 82 to 1,142 s each on 16 vCPUs (AMD EPYC, Intel Xeon).", "HSE06 single point, 4 runs (165 atoms): 401 to 666 s each on 16 vCPUs (AMD EPYC)."]}